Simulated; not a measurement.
{"formula": "CsCuCrCl6", "space_group": "C2", "property": "effective masses", "method": {"name": "r²SCAN+U+rVV10 without spin–orbit coupling or phonons, as the bare bands' conductivity masses, averaged over each edge's carriers at 300 K", "program": "The DFT code and BoltzTraP2 26.3.1"}, "notes": ["A carrier's mass is the harmonic mean over directions.", "The distance to the next band is the least at one k-point, among the states within 0.1 eV of the edge.", "The moments are held in their order, which a real crystal may have lost at 300 K. Another order, even of nearly the same energy, can halve or double a heavy mass.", "Values are capped at 50 mₑ. A heavier mass is only rough, and the interpolation's noise can make it far too light.", "These masses can depend strongly on the U, and with the same U two codes differed by a quarter in one of our tests. Real carriers in such a crystal may hop as small polarons, which are left out.", "The remaining notes are on the crystal's structure and ground state.", "r²SCAN binds monovalent Cu in halides too weakly against divalent Cu and the metal, by 0.3 to 0.5 eV for each Cu atom in our tests against measurement. So it makes the real CuCl, CuBr and CuI unstable, and halides with less Cu too stable.", "r²SCAN+U+rVV10 can choose the wrong magnetic order, or give one to a crystal that really has none."], "caution": "Some of these results are doubtful; see the notes after them.", "values": {"electron_mass_mₑ": 25, "electron_masses_by_direction_mₑ": {"along b": 8.7, "along a": "over 50", "normal to the ab plane": "over 50"}, "electron_density_of_states_mass_mₑ": 17, "effective_density_of_conduction_states_at_300_K_per_cm3": 1.7e+21, "distance_to_the_next_conduction_band_of_its_spin_eV": 1.32, "hole_mass_mₑ": "over 50", "hole_masses_by_direction_mₑ": {"at 7° from a": 24, "at 7° from the normal to the ab plane": "over 50", "along b": "over 50"}, "hole_density_of_states_mass_mₑ": 17, "effective_density_of_valence_states_at_300_K_per_cm3": 1.7e+21, "distance_to_the_next_valence_band_of_its_spin_eV": 0.34}, "structure": {"cell": {"a": 6.394, "b": 10.364, "c": 7.787, "beta": 92.9}, "sites": [["Cs", "2a", 0, 0, 0], ["Cu", "2b", 0, 0.3052, 0.5], ["Cr", "2b", 0, 0.6425, 0.5], ["Cl", "4c", 0.128, 0.4687, 0.6758], ["Cl", "4c", 0.1588, 0.7865, 0.6931], ["Cl", "4c", 0.1893, 0.1499, 0.6536]], "relaxed_in": "r²SCAN+U+rVV10 (U = 1 eV on Cr)", "starting_structure": "a calculated one from the Alexandria database"}, "ground_state": {"method": "r²SCAN+U+rVV10", "program": "dft", "energy_above_hull_meV_per_atom": 61, "magnetic_order": "antiferromagnetic"}, "notes_on_the_results": {"notes": ["Electrons: 8.71 mₑ along b, 450 along a and 1500 normal to the ab plane, with a harmonic mean of 25.5. Their density-of-states mass, with all bands and valleys, is 16.9 mₑ. At the edge's own wavevector, the next band of its spin lies 1.38 eV higher. Among the states within 0.1 eV of the edge, that vertical distance falls to about 1.32 eV.", "Holes: 23.9 mₑ at 7° from a, 120 at 7° from the normal to the ab plane and 170 along b, with a harmonic mean of 54. Their density-of-states mass, with all bands and valleys, is 16.8 mₑ. At the edge's own wavevector, the next band of its spin lies 0.37 eV lower. Among the states within 0.1 eV of the edge, that vertical distance falls to about 0.34 eV.", "HSE06 puts a band edge in another valley, so the masses may differ from these.", "The gap of these bands, 0.96 eV, is well under HSE06's, 2.87, but HSE06 can overstate the gaps of such compounds, so either may be the nearer.", "The magnetic cell is twice as large as the crystal's primitive cell. That folds the bands, so the next band can be the same one, brought from another wavevector.", "The remaining notes are on the crystal's structure and ground state.", "The crystal's relaxation began in space group P312 with 9 atoms in the primitive cell, and didn't keep that symmetry.", "The crystal has moments on Cu, which has no U, and in our tests on such compounds the gap in r²SCAN+U+rVV10 was typically a third of HSE06's."], "on_the_method": {"known_error": "We have no test on magnets or on bands as narrow as its electrons' and holes', whose masses depend strongly on the functional and the U, and whose real carriers often hop as small polarons."}}, "run_times": {"this_property": ["r²SCAN+U+rVV10 single point with band energies, 5 runs (18 atoms, 80 k-points, spin-polarised): from 25 s (bands at 1 k-point) to 5.6 min (bands at 320 k-points) on 16 vCPUs, summing to 12 min.", "BoltzTraP2, band interpolation and Boltzmann transport (18 atoms, 8 bands, 100 irreducible k-points): 3 s on 4 vCPUs (AMD EPYC).", "Together these used 3.1 vCPU-hours."]}}